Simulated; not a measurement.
{"formula": "Zn4SeS3", "space_group": "P-43m", "property": "a dopant's or impurity's charge states, levels and formation energy", "of": {"defect": "interstitial Au"}, "series": ["Guests between the atoms in Zn4SeS3 (P-43m)", "Au between the atoms in different crystals"], "results": {"r²SCAN": {"method": {"name": "r²SCAN supercell at one k-point, searched from several starting structures in PBEsol, corrected for its size, and set against HSE06's band edges, with the energies of the states that are stable or nearly so from a larger supercell of 96 atoms", "program": "VASP 6.6.1 for the supercells and the alignment of the band edges, and our DFT code for the host's permittivities, gap in HSE06 and competing phases, with our own scripts for the search, the relaxations and the size correction", "known_error": "As it's run here, against 10 measured levels of interstitials (all in Si or Ge), this method was 0.08 eV off on average, or 7% of the gap (18% at worst), where guessing mid-gap is 27% off. Any that it didn't find in the gap (2) count as at its edge. That passed our mark. As it's run here, against 33 measured levels of 4d and 5d metals on a site (21 in Si or Ge), this method was 0.18 eV off on average, or 14% of the gap (35% at worst), and mostly too high, where guessing mid-gap is 26% off. Any that it didn't find in the gap (5) count as at its edge. That passed our mark. The tests of the method as it's run here weren't blind: the calculation, and our rules for which values count, were refined after results on those cases had been seen, though nothing was fitted to them. Formation energies were checked only for 8 interstitial 3d metals in Si, and were 0.43 eV (16%) from measured ones on average, and mostly too low.", "formation_energies": "They are VASP's, all raised by 0.01 eV, which is our DFT code's difference from it on single points at a charge of +1, each with its own elements. That is because VASP's PAW files here are lighter."}, "values": {"host_band_gap_in_HSE06_eV": 3.03, "stable_charges": [1, -1], "further_charges_may_be_stable": true, "transition_levels": [{"charges": "+1/-1", "above_valence_band_eV": 2.64, "below_conduction_band_eV": 0.4}], "formation_energy_with_fermi_level_at_valence_band_top_eV": {"+2": 1.56, "+1": 0.88, "-1": 6.16}, "formation_energy_with_fermi_level_in_mid_gap_eV": 2.4, "growth_for_these_energies": {"favours_the_defect": "most", "chemical_potentials_from_elements_at_0_K_eV": {"Au": 0.0}, "in_equilibrium_with": ["elemental Au"]}}, "bader_charges": {"method": "Bader's partition of r²SCAN's density in our DFT code, on VASP's structures and spins, in units of e. They are usually much smaller than formal charges.", "by_the_cell's_charge": {"+1": {"guest": 0.03, "nearest_neighbours": [{"element": "Zn", "count": 1, "mean_charge": 0.86, "in_the_perfect_crystal": 0.93}, {"element": "S", "count": 2, "mean_charge": -0.78, "in_the_perfect_crystal": -0.97}]}, "−1": {"guest": -0.5, "nearest_neighbours": [{"element": "Zn", "count": 4, "mean_charge": 0.9, "in_the_perfect_crystal": 0.93}, {"element": "S", "count": 2, "mean_charge": -0.95, "in_the_perfect_crystal": -0.97}]}}}, "second_code": {"method": "Our DFT code repeated the stable states in r²SCAN as single points on VASP's structures and spins, with its own PAW files and its own energies of the elements. It then searched each for a lower electronic state, with the spin free and the atoms held. The structures, the band edges, any change in a larger supercell and any hydrogen-like estimate are taken from the first calculation, so those aren't checked.", "levels_above_valence_band": {"(+1/−1)": {"VASP_eV": 2.64, "dft_eV": 2.63, "difference_as_percent_of_the_gap": -0.1}}, "formation_energy_from_the_elements_in_mid_gap": {"VASP_eV": 2.4, "dft_eV": 2.4, "difference_as_percent": 0.2}, "search_by_charge": {"+1": "It found no state more than 0.05 eV lower.", "−1": "It found no state more than 0.05 eV lower."}}, "g0w0": {"method": "Our DFT code ran G₀W₀ from r²SCAN, without spin–orbit coupling, on the host's own cell, with a k-mesh of 3×3×3, and on the defect's closed shells, with the supercell's 48 sites and one k-point. A closed shell's quasiparticle gives the level with the atoms held, and our own code corrects that for the cell's size, taking its charge as a point. VASP's energy of the relaxation that follows is added where an electron leaves, and subtracted where one arrives. A level that takes several electrons at once is the mean of its steps. These levels weren't converged in the cell's size or checked against measurements, and a d or f level can depend strongly on the functional from which G₀W₀ starts.", "host's_gap_eV": 3.4, "levels": {"(+1/−1)": {"r²SCAN's_level_as_percent_of_HSE06's_gap": 87, "G₀W₀'s_level_above_its_valence_band_eV": 2.9, "as_percent_of_its_gap": 85, "steps": [{"from_charge": 1, "to_charge": 0, "G₀W₀'s_level_with_the_atoms_held_eV": 4.0, "r²SCAN's_relaxation_energy_eV": 0.84, "change_in_a_larger_supercell_eV": -0.01}, {"from_charge": -1, "to_charge": 0, "G₀W₀'s_level_with_the_atoms_held_eV": 2.14, "r²SCAN's_relaxation_energy_eV": 0.56, "change_in_a_larger_supercell_eV": -0.04}]}}}}, "HSE06": {"method": {"name": "HSE06 supercell at one k-point, with the atoms relaxed from where r²SCAN left them after a search in PBEsol, and corrected for its size, with r²SCAN's changes of energy in a larger supercell of 96 atoms", "program": "Our DFT code, after the semilocal runs in VASP 6.6.1, with our own scripts for the search, the relaxations and the size correction", "known_error": "As it's run here, against 9 measured levels of interstitials (all in Si or Ge), this method was 0.13 eV off on average, or 12% of the gap (28% at worst), where guessing mid-gap is 26% off. Any that it didn't find in the gap (2) count as at its edge. That missed our pass mark, since it lacked over a fifth of the levels. It gave no value for 1 more. As it's run here, against 33 measured levels of 4d and 5d metals on a site (21 in Si or Ge), this method was 0.12 eV off on average, or 10% of the gap (32% at worst), and mostly too high, where guessing mid-gap is 26% off. Any that it didn't find in the gap (6) count as at its edge. That passed our mark. The tests of the method as it's run here weren't blind: the calculation, and our rules for which values count, were refined after results on those cases had been seen, though nothing was fitted to them."}, "values": {"host_band_gap_eV": 3.03, "stable_charges": [1, -1], "further_charges_may_be_stable": true, "transition_levels": [{"charges": "+1/-1", "above_valence_band_eV": 2.75, "below_conduction_band_eV": 0.29}]}}, "DD-RSH-CAM": {"method": {"name": "DD-RSH-CAM supercell at one k-point, with the atoms relaxed from where r²SCAN left them after a search in PBEsol, and corrected for its size, with r²SCAN's changes of energy in a larger supercell of 96 atoms", "program": "Our DFT code, after the semilocal runs in VASP 6.6.1, with our own scripts for the search, the relaxations and the size correction", "known_error": "As it's run here, against 9 measured levels of interstitials (all in Si or Ge), this method was 0.23 eV off on average, or 20% of the gap (54% at worst), and mostly too high, where guessing mid-gap is 26% off. Any that it didn't find in the gap (2) count as at its edge. That missed our pass mark, since it lacked over a fifth of the levels. It gave no value for 1 more. As it's run here, against 31 measured levels of 4d and 5d metals on a site (21 in Si or Ge), this method was 0.17 eV off on average, or 13% of the gap (32% at worst), and mostly too high, where guessing mid-gap is 25% off. Any that it didn't find in the gap (6) count as at its edge. That passed our mark. It gave no value for 2 more. The tests of the method as it's run here weren't blind: the calculation, and our rules for which values count, were refined after results on those cases had been seen, though nothing was fitted to them."}, "values": {"host_band_gap_eV": 3.71, "stable_charges": [1, -1], "further_charges_may_be_stable": true, "transition_levels": [{"charges": "+1/-1", "above_valence_band_eV": 3.19, "below_conduction_band_eV": 0.52}]}}}, "agreement": "The functionals r²SCAN, HSE06 and DD-RSH-CAM agree that this defect can turn positive (a donor level) or negative (an acceptor level), and that it is stable at a charge of +1 and −1. A level counts here however deep it is, and needn't dope the crystal. Further charges may be stable in each. The one level that can be compared is (+1/−1): r²SCAN, HSE06 and DD-RSH-CAM put it 87%, 91% and 86% of the way up their gaps, and differ by 5% of the gap. These results aren't independent: the hybrids start from r²SCAN's structures and spins, or from each other's, and try no other charge, and r²SCAN takes HSE06's band edges.", "formation_energy_from_the_elements_in_mid_gap": {"about": "The guest comes from its element at 0 K, and any atom that it replaces returns to its own, so no compound limits their chemical potentials. The Fermi level is in the middle of HSE06's gap, and each method has its own lowest charge there. The elements have r²SCAN's structures and magnetic orders in each method, but for weak moments and moves worth under 0.05 eV, and any change that r²SCAN found in a larger supercell is added in each. Unless it's noted otherwise, the r²SCAN and rev-vdW-DF2 values are VASP's, shifted by our DFT code's difference from it on single points in r²SCAN. The HSE06 value comes from the same code and supercells as its levels, with no dispersion forces. The rev-vdW-DF2 value comes from single points in VASP on r²SCAN's structures and spins, at each charge within 0.5 eV of the lowest in r²SCAN. HSE06's and rev-vdW-DF2's formation energies haven't been checked against measurements.", "r²SCAN": {"program": "VASP, shifted towards our DFT code", "charge": 1, "energy_eV": 2.4}, "HSE06": {"program": "our DFT code", "charge": 1, "energy_eV": 2.53, "by_charge_with_fermi_level_at_valence_band_top_eV": {"+1": 1.01, "−1": 6.5}}, "rev-vdW-DF2": {"program": "VASP, shifted towards our DFT code", "charge": 1, "energy_eV": 2.52}, "agreement": {"on_the_sign": "they agree", "spread_eV": 0.13, "spread_as_percent_of_the_mean_size": 5}}, "explaining_quantities": {"about": "These are for the first supercell, and the charges that came out stable, except those whose energy is only an estimate. Each functional relaxes from the last one's structure, and stops once it's predicted to gain under 8 meV more (16 in r²SCAN, after its first step), so distances may be a few hundredths of an Å off its own minimum, or still the last one's. One k-point can split bonds that should be equal, by as much as 6% for a soft centre in a narrow gap, and so a splitting of that size doesn't show a real distortion. A guest's move off its site may be false too. Orbitals are Kohn–Sham ones at the supercell's one k-point, which misses the band edges, and count from that functional's own valence-band top with no correction for the cell's charge, so they aren't transition levels. The nearest atoms needn't all be bonded.", "host_band_edges_on_r²SCAN's_structure_with_the_mean_potentials_aligned": {"r²SCAN": {"valence_band_top_eV": 0.0, "conduction_band_bottom_eV": 2.4}, "HSE06": {"valence_band_top_eV": -0.42, "conduction_band_bottom_eV": 2.62}}, "host_static_permittivity_in_r²SCAN_principal_values": [8.8, 8.8, 8.8], "r²SCAN": {"moments_and_shares": "within VASP's atomic spheres", "by_charge": {"+1": {"nearest_atoms_Å": {"S": [2.29, 2.29], "Zn": [2.42, 3.07]}, "largest_move_of_a_host_atom_Å": 0.98, "the_cell's_moment_μB": 0, "highest_filled_orbital": {"eV": -0.38, "percent_on_the_guest": 7}, "lowest_empty_orbital": {"eV": 3.22, "percent_on_the_guest": 22}}, "-1": {"nearest_atoms_Å": {"Zn": [2.41, 2.43, 2.5, 2.65], "S": [2.53, 2.71, 3.01]}, "largest_move_of_a_host_atom_Å": 0.6, "the_cell's_moment_μB": 0, "highest_filled_orbital": {"eV": 1.56, "percent_on_the_guest": 25}, "lowest_empty_orbital": {"eV": 3.65, "percent_on_the_guest": 10}}}}, "HSE06": {"moments_and_shares": "Hirshfeld's and Voronoi's, in our DFT code", "by_charge": {"+1": {"nearest_atoms_Å": {"S": [2.27, 2.27], "Zn": [2.45, 3.06]}, "largest_move_of_a_host_atom_Å": 0.99, "the_cell's_moment_μB": 0, "highest_filled_orbital": {"eV": -0.38, "percent_on_the_guest": 6}, "lowest_empty_orbital": {"eV": 3.92, "percent_on_the_guest": 15}}, "-1": {"nearest_atoms_Å": {"Zn": [2.42, 2.44, 2.52, 2.67], "S": [2.49, 2.66, 3.02]}, "largest_move_of_a_host_atom_Å": 0.58, "the_cell's_moment_μB": 0, "highest_filled_orbital": {"eV": 1.83, "percent_on_the_guest": 20}, "lowest_empty_orbital": {"eV": 4.32, "percent_on_the_guest": 10}}}}, "DD-RSH-CAM": {"moments_and_shares": "Hirshfeld's and Voronoi's, in our DFT code", "by_charge": {"+1": {"nearest_atoms_Å": {"S": [2.27, 2.27], "Zn": [2.46, 3.06]}, "largest_move_of_a_host_atom_Å": 0.97, "the_cell's_moment_μB": 0, "highest_filled_orbital": {"eV": -0.36, "percent_on_the_guest": 6}, "lowest_empty_orbital": {"eV": 4.61, "percent_on_the_guest": 14}}, "-1": {"nearest_atoms_Å": {"Zn": [2.42, 2.44, 2.52, 2.68], "S": [2.49, 2.66, 3.02]}, "largest_move_of_a_host_atom_Å": 0.6, "the_cell's_moment_μB": 0, "highest_filled_orbital": {"eV": 2.05, "percent_on_the_guest": 21}, "lowest_empty_orbital": {"eV": 5.03, "percent_on_the_guest": 10}}}}}, "structure": {"host": {"relaxed_in": "r²SCAN", "relaxed_by": "our DFT code", "cell": {"a": 5.459}, "sites": [["Zn", "4e", 0.2564, 0.2564, 0.2564], ["Se", "1a", 0, 0, 0], ["S", "3c", 0, 0.5, 0.5]], "starting_structure": "an ordered model of a disordered alloy, made by putting other elements into a structure from the Materials Project or the Crystallography Open Database and relaxing it with the learned potential PET-OMat"}, "defect_in_r²SCAN": {"supercell_vectors_Å": [[-5.459, -5.459, 5.459], [-5.459, 5.459, 5.459], [-5.459, 0.0, -10.918]], "the_16_nearest_atoms_from_the_guest_by_charge_Å": {"+1": [["S", 0.14, -1.55, 1.67], ["S", 0.1, 1.69, -1.54], ["Zn", -2.41, 0.17, 0.16], ["Zn", 1.32, 0.09, -2.77], ["Zn", 1.37, -2.82, 0.11], ["Zn", 1.34, 0.12, 2.86], ["Zn", 1.34, 2.87, 0.12], ["Se", 2.67, -1.3, -1.29], ["S", 2.66, 1.45, 1.45], ["Se", -3.04, -1.39, -1.38], ["S", -3.08, 1.62, 1.62], ["Zn", -1.41, -2.69, -2.66], ["Zn", 4.06, 0.1, 0.14], ["S", -0.17, -1.23, -3.96], ["Zn", -1.35, 2.79, 2.77], ["S", -0.14, -4.0, -1.23]], "-1": [["Zn", -0.26, 1.26, 2.04], ["Zn", 2.1, 1.07, -0.59], ["Zn", -0.74, -2.09, -1.16], ["S", -2.42, -0.73, 0.14], ["Zn", 1.7, -1.42, 1.46], ["S", 0.63, -0.64, -2.56], ["S", 0.81, 2.85, 0.55], ["S", 0.62, -3.28, 0.37], ["S", 0.74, -0.38, 3.36], ["S", 3.59, -0.4, 0.48], ["Zn", -3.52, 0.86, -1.02], ["Se", -1.99, 2.3, -2.28], ["Zn", -0.66, 0.82, -3.72], ["Zn", -0.64, 3.83, -0.92], ["Zn", -3.55, -1.83, 1.75], ["Se", -2.04, 2.36, 3.15]]}}}, "notes": {"on all the methods": ["Charges from +3 to −2 were calculated, in a supercell of 48 atoms whose images lie 9.5 Å apart. There, at one mean-value k-point, away from Γ, VASP relaxed 124 defect structures with PBEsol, and then, with r²SCAN, the best at each charge that the defect held. A relaxation stops, often at its first step in the second functional, once it is predicted to gain under 4 meV more in the first or 8 meV in the second (16 after its first step), and that gain is counted. One that runs out of steps may have up to 50 meV left. The size correction (after Kumagai and Oba) uses a static permittivity of 8.8. Of the structures in PBEsol, 72 began from random places, at charges of +1, 0 and −1. An earlier best structure at each such charge was also relaxed further in PBEsol, towards a tolerance of 0.2 meV. Where PBEsol left other forms near the best there, the lowest few were relaxed in r²SCAN too. Last, ten in PBEsol began from the best structure of a nearby charge. That stage, with its finds carried to nearby charges, lowered the first supercell's own state by 0.23 eV at −1. Since the first supercell's size can decide between close structures, four more of them, at charges of +1 and −1, were relaxed in r²SCAN in a larger one too. No clearly lower state came of that.", "Only its likeliest places and some random ones were calculated, so a lower one may have been missed.", "A guest that takes a host atom's site, and leaves that atom between the others, can count as this defect too, but the search often misses such forms. The values aren't compared with those of the two as separate defects, which may cost less.", "Only the nearest neighbours are listed, so longer bonds may be left out.", "Every value leaves out spin–orbit coupling, which in r²SCAN narrows the host's gap by 0.05 eV (2%). It is strong in the 5d shell of Au, so any level or spin that involves that shell is less sure.", "The host was relaxed with its symmetry kept. On a coarser k-mesh that both codes took, VASP's gap with the supercell's PAW files differs from our DFT code's in HSE06 by −0.020 eV (−0.7%), and in DD-RSH-CAM by −0.018 eV (−0.5%).", "DD-RSH-CAM's share of exact exchange comes from the electronic permittivity in r²SCAN, and wasn't made self-consistent. Fitted to the screening in the random-phase approximation on r²SCAN's bands, its inverse range is 1.28 Å⁻¹.", "The search can still miss a lower structure. In 91 settled defects of a random sample, twelve further random starting structures at each charge that they held lowered the least energy at some Fermi level by over 0.1 eV in 11, in r²SCAN's first supercell. The median of those falls was 0.4 eV (17% of the gap), and the largest 1.9 eV. Counting unstable charges too, 27 of 424 states fell by over 0.1 eV. This record's search had one more round than was tested there, and how often that still misses a structure wasn't measured.", "At a charge of −1, the search's last stage replaced its earlier state, for a gain of under 0.5 eV. That earlier state could still be the lower in a larger supercell or a hybrid.", "To scale any error here, 0.1 eV is 3.3% of this crystal's gap in HSE06. The tests and other runs of ours that the methods' notes cite mostly used earlier builds of the programs."], "on r²SCAN": ["Aligned by the mean electrostatic potential, HSE06's valence-band top lies 0.42 eV below r²SCAN's, and its conduction-band bottom 0.22 eV above r²SCAN's, whose gap is 2.40 eV with the supercell's settings. Unless it is said below, a deep level stays put while those edges move, so its depth changes by that edge's shift.", "With r²SCAN, VASP also relaxed the states that are stable or nearly so in a larger supercell, of 96 atoms whose images lie 13.4 Å apart, and corrected them likewise. That changed their energies by −0.03 eV at +1, −0.05 eV at 0, −0.07 eV at 0 with the electron trapped and −0.08 eV at −1. The results include those changes, while the structures and the relaxation that follows a capture are the first cell's. Any other charge takes the change of the nearest one that was repeated without a trapped carrier. Counting from the valence-band top, the first cell alone gave (+1/−1) at 2.66 eV.", "The level (+1/−1) takes more than one electron at once, but there the charge 0 lies 0.01 eV higher with its electron self-trapped (and its self-interaction taken out), so near that a negative U isn't shown.", "At a charge of +1, it has 2 S at 2.29 Å and 1 Zn at 2.42 Å, and one Zn atom has moved 1.0 Å away from it. At a charge of −1, it has 4 Zn at 2.41 to 2.65 Å and 2 S at 2.53 to 2.71 Å.", "The following capture's numbers are only for information, and aren't settled, since one of its two states is never stable. At a charge of 0 the defect can capture a hole from the valence-band top, which frees 2.65 eV. The atoms then move, by 17.4 amu^½ Å in mass-weighted distance, and give 1.01 eV to phonons, so the emission peaks at 1.64 eV. Of that relaxation, 0.08 eV is the correction for the cell's size, mostly for the ions' polarisation beyond it. The motion and its forces are only those within the cell. Any error in HSE06's gap passes into these energies. So this capture's relaxation may include a step from one well to another, which one pair of parabolas doesn't describe, and no phonon energy, Huang–Rhys factor, barrier or width is given. This capture is at the level (+1/0), 2.65 eV above the valence-band top and 0.39 eV below the conduction-band bottom. That isn't among the levels above, since the state at a charge of 0 misses being stable by 0.01 eV where it comes nearest. In that state the electron traps itself. 27% of its orbital is on one Au, with 35% in all on three S and 6% on one Zn nearby. The Au's 2 bonds to S, of 2.29 Å, lengthen by between 0.19 and 0.39 Å. The angle between those two bonds closes from 172° to 125°.", "Where Au has a partly filled d or f shell, its levels are less sure, since r²SCAN misplaces such a shell. The search stops at a charge of −2, though the defect may have room for more electrons. So a level may be missing, and the formation energy too high where the Fermi level is high. Runs beyond it were made, but some didn't settle or moved atoms too far out for this cell.", "With the Fermi level at the valence-band top, the formation energy is 2.14 eV at a charge of +3, 3.53 eV at 0 and 10.68 eV at −2. By these runs those charges are never stable, and in a larger cell the defect may not keep +3 and −2.", "HSE06 often makes so wide a gap too narrow, by a few tenths of an eV or, in the widest, by over 2 eV, so levels may lie further from one edge or both than is given, and one just inside the true gap may be missed. The edges' error also passes into the formation energies of charged states, and of those with a shallow or localised carrier.", "The chemical potentials rest on energies at 0 K in r²SCAN, by our DFT code, of the elements, the host and any competing phases, each relaxed within its symmetry and searched for lower magnetic states in small cells. Those phases were picked from lists of known and predicted crystals by earlier calculations and learned potentials' estimates, so one may have been missed. Unmeasured cells that seem to be only the host with a little of the guest weren't counted."], "on HSE06": ["Our DFT code then relaxed the perfect cell and seven of the defect's structures in HSE06, on the same lattice. The perfect cell's atoms hardly moved. The valence-band top and the gap of 3.03 eV are HSE06's by our DFT code for the crystal's own cell, whose atoms were relaxed likewise, but on a k-mesh and with its symmetry kept. That hardly changed the gap.", "At each structure's end our DFT code searched for a lower electronic state, with the net spin free. The atoms were held in that search, so it can miss a state that is lower only once they have moved. For the states that count it found none more than 0.03 eV lower.", "With r²SCAN, VASP also relaxed the states that are stable or nearly so in a larger supercell, of 96 atoms whose images lie 13.4 Å apart, and corrected them likewise. That changed their energies by −0.03 eV at +1, −0.07 eV at 0 and −0.08 eV at −1. HSE06 wasn't run in that cell, and its energies at those charges are given the same changes. Any other charge takes the change of the nearest one that was repeated without a trapped carrier. Where its own electron is spread and not trapped, that state takes the change of the one without it.", "As the Fermi level rises through the gap, the defect's charge goes from +1 to −1. (+1/−1) lies 2.75 eV above the valence-band top and 0.29 eV below the conduction-band bottom. It takes more than one electron at once, but there the charge 0 lies 0.10 eV higher, so near that a negative U isn't shown.", "Counting from the valence-band top, the study from r²SCAN's energies, in the same gap, has (+1/−1) at 2.64 eV.", "At a charge of +1, it has 2 S at 2.27 Å and 1 Zn at 2.45 Å, and one Zn atom has moved 1.0 Å away from it. At a charge of −1, it has 4 Zn at 2.42 to 2.67 Å and 2 S at 2.49 to 2.66 Å.", "The defect's own relaxation in HSE06 gained 0.07 eV at +3, 0.02 eV at +2, 0.01 eV at +1, 0.01 eV at 0, 0.02 eV at −1 and 0.01 eV at −2.", "The following capture's numbers are only for information, and aren't settled, since one of its two states isn't counted as stable. At a charge of −1 the defect can capture a hole from the valence-band top, which frees 2.65 eV. The atoms then move, by 21.8 amu^½ Å in mass-weighted distance, and give 0.67 eV to phonons, so the emission peaks at 1.98 eV. Of that relaxation, 0.11 eV is the correction for the cell's size, mostly for the ions' polarisation beyond it. The motion and its forces are only those within the cell. By the forces that set off that motion, the phonons' mean energy is 25 meV, and so the Huang–Rhys factor is 27. That makes the band 0.31 eV wide at half its height in the cold, and 0.46 eV at 300 K. The two states' parabolas cross 1.5 eV up, which is the classical barrier to capture without light. Any error in HSE06's gap passes into these energies. This capture is at the level (0/−1), 2.65 eV above the valence-band top and 0.39 eV below the conduction-band bottom. That isn't among the levels above, since the state at a charge of 0 misses being stable by 0.10 eV where it comes nearest. In that state, with one unpaired electron and 35% of the atoms' spin on one Zn, it has 2 S at 2.29 Å and 1 Zn at 2.58 Å, and one Zn atom has moved 1.6 Å away from it.", "Where Au has a partly filled d or f shell, its levels are less sure, since its starting structures and spins come from semilocal functionals, and a hybrid too can misplace such a shell. The search stops at a charge of −2, though the defect may have room for more electrons. So a level may be missing where the Fermi level is high. Runs beyond it were made, but some didn't settle or moved atoms too far out for this cell.", "HSE06 often makes so wide a gap too narrow, by a few tenths of an eV or, in the widest, by over 2 eV, so levels may lie further from one edge or both than is given, and one just inside the true gap may be missed."], "on DD-RSH-CAM": ["Our DFT code then relaxed the perfect cell and seven of the defect's structures in DD-RSH-CAM, on the same lattice. The perfect cell's atoms hardly moved. The valence-band top and the gap of 3.71 eV are DD-RSH-CAM's by our DFT code for the crystal's own cell, whose atoms were relaxed likewise, but on a k-mesh and with its symmetry kept. That widened the gap by 0.01 eV. DD-RSH-CAM's share of exact exchange falls from 100% at short range to 18% at long range, which is the inverse of the crystal's electronic permittivity, and is half way between at 0.4 Å.", "At each structure's end our DFT code searched for a lower electronic state, with the net spin free. The atoms were held in that search, so it can miss a state that is lower only once they have moved. For the states that count it found none more than 0.03 eV lower.", "With r²SCAN, VASP also relaxed the states that are stable or nearly so in a larger supercell, of 96 atoms whose images lie 13.4 Å apart, and corrected them likewise. That changed their energies by −0.03 eV at +1, −0.07 eV at 0 and −0.08 eV at −1. DD-RSH-CAM wasn't run in that cell, and its energies at those charges are given the same changes. Any other charge takes the change of the nearest one that was repeated without a trapped carrier. Where its own electron is spread and not trapped, that state takes the change of the one without it.", "As the Fermi level rises through the gap, the defect's charge goes from +1 to −1. (+1/−1) lies 3.19 eV above the valence-band top and 0.52 eV below the conduction-band bottom. It takes more than one electron at once, but there the charge 0 lies 0.04 eV higher, so near that a negative U isn't shown.", "Counting from the valence-band top, the study from r²SCAN's energies, in HSE06's gap of 3.0 eV, has (+1/−1) at 2.64 eV. That puts (+1/−1) 0.40 eV below HSE06's conduction-band bottom.", "At a charge of +1, it has 2 S at 2.27 Å and 1 Zn at 2.46 Å, and one Zn atom has moved 1.0 Å away from it. At a charge of −1, it has 4 Zn at 2.42 to 2.68 Å and 2 S at 2.49 to 2.66 Å.", "At a charge of +3 it can rearrange, but the best such structure that was found misses being stable by 0.64 eV where it comes nearest: it has 4 S at 2.49 to 3.01 Å, 2 Se at 2.58 Å and 4 Zn at 2.72 Å.", "The defect's own relaxation in DD-RSH-CAM gained 0.12 eV at +3, 0.05 eV at +2, 0.01 eV at +1, 0.02 eV at 0, 0.04 eV at −1 and 0.02 eV at −2.", "The following capture's numbers are only for information, and aren't settled, since one of its two states isn't counted as stable. At a charge of −1 the defect can capture a hole from the valence-band top, which frees 3.15 eV. The atoms then move, by 21.7 amu^½ Å in mass-weighted distance, and give 0.74 eV to phonons, so the emission peaks at 2.41 eV. Of that relaxation, 0.11 eV is the correction for the cell's size, mostly for the ions' polarisation beyond it. The motion and its forces are only those within the cell. By the forces that set off that motion, the phonons' mean energy is 25 meV, and so the Huang–Rhys factor is 30. That makes the band 0.32 eV wide at half its height in the cold, and 0.48 eV at 300 K. The two states' parabolas cross 2.0 eV up, which is the classical barrier to capture without light. Any error in DD-RSH-CAM's gap passes into these energies. This capture is at the level (0/−1), 3.15 eV above the valence-band top and 0.56 eV below the conduction-band bottom. That isn't among the levels above, since the state at a charge of 0 misses being stable by 0.04 eV where it comes nearest. In that state, with one unpaired electron and 35% of the atoms' spin on one Zn, it has 2 S at 2.29 Å and 1 Zn at 2.59 Å, and one Zn atom has moved 1.6 Å away from it.", "Where Au has a partly filled d or f shell, its levels are less sure, since its starting structures and spins come from semilocal functionals, and a hybrid too can misplace such a shell. The search stops at a charge of −2, though the defect may have room for more electrons. So a level may be missing where the Fermi level is high. Runs beyond it were made, but some didn't settle or moved atoms too far out for this cell."]}, "run_times": ["HSE06 single point, with a search for lower states, in our DFT code, 2 runs (48 to 49 atoms): 123 to 130 s each on 8 vCPUs (AMD EPYC).", "HSE06 relaxation, with a search for lower states, in our DFT code, 9 runs (48 to 49 atoms): 52 to 1,166 s each on 8 vCPUs (AMD EPYC, Intel Xeon).", "HSE06 band edges of the host in our DFT code, 2 runs (8 atoms): 10 s each on 16 vCPUs (Intel Xeon).", "HSE06 relaxation of the host's own cell in our DFT code (8 atoms): 12 s on 8 vCPUs (AMD EPYC).", "DD-RSH-CAM single point, with a search for lower states, in our DFT code, 2 runs (48 to 49 atoms): 247 to 678 s each on 8 vCPUs (AMD EPYC, Intel Xeon).", "DD-RSH-CAM relaxation, with a search for lower states, in our DFT code, 9 runs (48 to 49 atoms): 73 to 1,321 s each on 8 vCPUs (AMD EPYC, Intel Xeon).", "DD-RSH-CAM band edges of the host in our DFT code, 2 runs (8 atoms): 15 to 16 s each on 16 vCPUs (AMD EPYC, Intel Xeon).", "DD-RSH-CAM relaxation of the host's own cell in our DFT code (8 atoms): 11 s on 8 vCPUs (AMD EPYC).", "HSE06 single point of a reference in our DFT code (1 atoms): 9 s on 8 vCPUs (AMD EPYC).", "r²SCAN single point, with a search for lower states, in our DFT code, 3 runs (48 to 49 atoms): 28 to 32 s each on 8 vCPUs (AMD EPYC).", "r²SCAN single point of a reference in our DFT code (1 atoms): 4 s on 8 vCPUs (AMD EPYC).", "G₀W₀ of the host in our DFT code (8 atoms): 8 s on 16 vCPUs (AMD EPYC).", "G₀W₀ of a doped supercell in our DFT code, 2 runs (49 atoms): 176 to 184 s each on 16 vCPUs (AMD EPYC)."]}